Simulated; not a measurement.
{"series": "a molecule that takes the H off one passivated site (at H107, a dangling bond on As, backed by one Al, one Ga and one In) in a stack of Al₂O₃ on As-terminated In₀.₅Ga₀.₅As(001), by the molecule", "what_changes": "the molecule", "about": "These values are gathered from the members' own records, and the series may have further members that aren't given here. A pair of members is compared in the methods that have both. The methods disagree on it if two put it in opposite orders, each by more than any stated margin, and it's otherwise too close to tell if one is within that margin. Signs are counted likewise. A percentage is null where the mean size is within the margin. Agreement between methods doesn't show that they're right.", "quantities": [{"quantity": "the barrier from the start, in eV", "methods_and_checks": [{"for": ["HCl", "HF"], "about": "Plane-wave PAW DFT, with waves that fade out about a cutoff of 510 eV and end at 561, the one k-point (¼, ¼, ¼) and 0.01 eV of Gaussian smearing. A learned potential proposed each route, and r²SCAN and HSE06 each relaxed its ends and its elastic band, unless a member's note says otherwise. The other hybrids are single points on HSE06's path, and the other functionals on r²SCAN's. Each member has its own lowest route, so the partner atoms can differ, as well as what the series changes. A route has a start and an end. Each is this route's own local minimum, with the reactants or the products side by side, and their lowest form can lie well under it. A site alone was relaxed once from the clean stack's structure, with no search for lower forms. Against 10 measured activation energies of H₂'s reaction with dangling bonds and of the H's loss, with zero-point terms, HSE06 was 0.35 eV off on average (16% of their size). That missed our marks, but beat predicting no change between like cases. The others' mean misses were: HISS 0.36 eV (17%), r²SCAN 0.39 eV (18%). At the Si and Ge of a channel, its barriers counted from H₂ in the gas were on average 0.33 eV too low (21%), and its energies to free an H atom 0.48 eV too high (18%). Some of the measured barriers count from H₂ dissolved in the oxide, which could move that first error by 0.1 eV (6%) either way. Those are all in Si, SiGe, SiC or SiO₂, and no other material's, passivant's or step's energy was checked. On Al₂O₃ on As-terminated In₀.₅Ga₀.₅As(001): Its faces' As was allowed to bond to the film's metal but not to O, which sets a large dipole. Seven As atoms there are threefold. In HSE06 the film's bands, and probably its defects' levels with them, lie 1.7 eV lower against the channel than on a cation-terminated (001) face, and the barrier for electrons is 1.1 eV in place of 2.8. Measured barriers are nearer the latter."}, {"for": ["H₂O", "NH₃"], "about": "Plane-wave PAW DFT, with waves that fade out about a cutoff of 510 eV and end at 561, the one k-point (¼, ¼, ¼) and 0.01 eV of Gaussian smearing. A learned potential proposed each route, and r²SCAN and HSE06 each relaxed its ends and its elastic band, unless a member's note says otherwise. The other hybrids are single points on HSE06's path, and the other functionals on r²SCAN's. Each member has its own lowest route, so the partner atoms can differ, as well as what the series changes. A route has a start and an end. Each is this route's own local minimum, with the reactants or the products side by side, and their lowest form can lie well under it. Against 10 measured activation energies of H₂'s reaction with dangling bonds and of the H's loss, with zero-point terms, HSE06 was 0.35 eV off on average (16% of their size). That missed our marks, but beat predicting no change between like cases. The others' mean misses were: HISS 0.36 eV (17%), r²SCAN 0.39 eV (18%). At the Si and Ge of a channel, its barriers counted from H₂ in the gas were on average 0.33 eV too low (21%), and its energies to free an H atom 0.48 eV too high (18%). Some of the measured barriers count from H₂ dissolved in the oxide, which could move that first error by 0.1 eV (6%) either way. Those are all in Si, SiGe, SiC or SiO₂, and no other material's, passivant's or step's energy was checked. On Al₂O₃ on As-terminated In₀.₅Ga₀.₅As(001): Its faces' As was allowed to bond to the film's metal but not to O, which sets a large dipole. Seven As atoms there are threefold. In HSE06 the film's bands, and probably its defects' levels with them, lie 1.7 eV lower against the channel than on a cation-terminated (001) face, and the barrier for electrons is 1.1 eV in place of 2.8. Measured barriers are nearer the latter."}], "members": [{"member": "HCl", "note": "In HSE06 and r²SCAN the program warned that an end may lie above its minimum, which would make the barrier from it too low. In HSE06 the path from the start has to climb at least 1.30 eV out of a well past the top, which is more than its barrier. So no rate is given that way. In HSE06 the path passes a well of at least 1.30 eV, so it is more than one step, and only one of its tops was climbed. In HSE06 the path dips at least 1.30 eV under its end on that side of the top, so the barrier from that dip is higher. In r²SCAN the path from the start has to climb at least 1.15 eV out of a well past the top, which is more than its barrier. So no rate is given that way. In r²SCAN the path passes a well of at least 1.15 eV, so it is more than one step, and only one of its tops was climbed. In r²SCAN the path dips at least 1.15 eV under its end on that side of the top, so the barrier from that dip is higher.", "HSE06": 0.14, "HISS": 0.11, "r²SCAN": 0.11, "r²SCAN+rVV10": 0.1, "RPBE": 0.19}, {"member": "HF", "note": "In HSE06 and r²SCAN the program warned that an end may lie above its minimum, which would make the barrier from it too low. In HSE06 the path from the end has to climb at least 0.84 eV out of a well past the top, which is more than its barrier. So no rate is given that way. In HSE06 the path passes a well of at least 0.84 eV, so it is more than one step, and only one of its tops was climbed. In HSE06 the path dips at least 0.32 eV under its start on that side of the top, so the barrier from that dip is higher. In r²SCAN the path from the end has to climb at least 0.76 eV out of a well past the top, which is more than its barrier. So no rate is given that way. In r²SCAN the path passes a well of at least 0.76 eV, so it is more than one step, and only one of its tops was climbed. In r²SCAN the path dips at least 0.27 eV under its start on that side of the top, so the barrier from that dip is higher.", "HSE06": 1.06, "HISS": 1.06, "r²SCAN": 0.98, "r²SCAN+rVV10": 0.97, "RPBE": 0.88}, {"member": "H₂O", "note": "In HSE06 and r²SCAN the program warned that an end may lie above its minimum, which would make the barrier from it too low. In HSE06 the path from the end has to climb at least 0.83 eV out of a well past the top, which is more than its barrier. So no rate is given that way. In HSE06 the path passes a well of at least 0.83 eV, so it is more than one step, and only one of its tops was climbed. In HSE06 the path dips at least 0.83 eV under its start on that side of the top, so the barrier from that dip is higher. In r²SCAN the end lies under 0.03 eV below the top, and so is hardly a minimum. In r²SCAN the path from the end has to climb at least 0.90 eV out of a well past the top, which is more than its barrier. So no rate is given that way. In r²SCAN the path passes a well of at least 0.90 eV, so it is more than one step, and only one of its tops was climbed. In r²SCAN the path dips at least 0.90 eV under its start on that side of the top, so the barrier from that dip is higher.", "HSE06": 1.19, "HISS": 1.28, "r²SCAN": 1.12, "r²SCAN+rVV10": 1.12, "RPBE": 0.84}, {"member": "NH₃", "note": "In HSE06 the program warned that an end may lie above its minimum, which would make the barrier from it too low. In HSE06 the path passes a well of at least 0.87 eV, so it is more than one step, and only one of its tops was climbed. In HSE06 the path dips at least 0.87 eV under its end on that side of the top, so the barrier from that dip is higher.", "HSE06": 2.24, "HISS": 2.38, "r²SCAN": 2.3, "r²SCAN+rVV10": 2.3, "RPBE": 2.06}], "agreement": {"margin": 0.05, "all methods": {"on_each_member's_sign": {"agree": 4, "disagree": 0}, "on_each_pair's_order": {"agree": 5, "disagree": 0, "too_close_to_tell": 1}}, "HISS against HSE06": {"on_each_member's_sign": {"agree": 4, "disagree": 0}, "on_each_pair's_order": {"agree": 6, "disagree": 0}, "mean_difference": 0.05, "mean_absolute_difference_as_percent_of_the_mean_size": 5.6, "mean_absolute_difference_in_changes_between_members_as_percent_of_their_mean_size": 9.3}, "r²SCAN against HSE06": {"on_each_member's_sign": {"agree": 4, "disagree": 0}, "on_each_pair's_order": {"agree": 6, "disagree": 0}, "mean_difference": -0.03, "mean_absolute_difference_as_percent_of_the_mean_size": 5.2, "mean_absolute_difference_in_changes_between_members_as_percent_of_their_mean_size": 7.2}, "r²SCAN+rVV10 against HSE06": {"on_each_member's_sign": {"agree": 4, "disagree": 0}, "on_each_pair's_order": {"agree": 6, "disagree": 0}, "mean_difference": -0.035, "mean_absolute_difference_as_percent_of_the_mean_size": 5.6, "mean_absolute_difference_in_changes_between_members_as_percent_of_their_mean_size": 7.5}, "RPBE against HSE06": {"on_each_member's_sign": {"agree": 4, "disagree": 0}, "on_each_pair's_order": {"agree": 5, "disagree": 0, "too_close_to_tell": 1}, "mean_difference": -0.165, "mean_absolute_difference_as_percent_of_the_mean_size": 16.4, "mean_absolute_difference_in_changes_between_members_as_percent_of_their_mean_size": 18.7}}}, {"quantity": "the reverse barrier, in eV", "methods_and_checks": [{"for": ["HCl", "HF"], "about": "Plane-wave PAW DFT, with waves that fade out about a cutoff of 510 eV and end at 561, the one k-point (¼, ¼, ¼) and 0.01 eV of Gaussian smearing. A learned potential proposed each route, and r²SCAN and HSE06 each relaxed its ends and its elastic band, unless a member's note says otherwise. The other hybrids are single points on HSE06's path, and the other functionals on r²SCAN's. Each member has its own lowest route, so the partner atoms can differ, as well as what the series changes. A route has a start and an end. Each is this route's own local minimum, with the reactants or the products side by side, and their lowest form can lie well under it. A site alone was relaxed once from the clean stack's structure, with no search for lower forms. Against 10 measured activation energies of H₂'s reaction with dangling bonds and of the H's loss, with zero-point terms, HSE06 was 0.35 eV off on average (16% of their size). That missed our marks, but beat predicting no change between like cases. The others' mean misses were: HISS 0.36 eV (17%), r²SCAN 0.39 eV (18%). At the Si and Ge of a channel, its barriers counted from H₂ in the gas were on average 0.33 eV too low (21%), and its energies to free an H atom 0.48 eV too high (18%). Some of the measured barriers count from H₂ dissolved in the oxide, which could move that first error by 0.1 eV (6%) either way. Those are all in Si, SiGe, SiC or SiO₂, and no other material's, passivant's or step's energy was checked. On Al₂O₃ on As-terminated In₀.₅Ga₀.₅As(001): Its faces' As was allowed to bond to the film's metal but not to O, which sets a large dipole. Seven As atoms there are threefold. In HSE06 the film's bands, and probably its defects' levels with them, lie 1.7 eV lower against the channel than on a cation-terminated (001) face, and the barrier for electrons is 1.1 eV in place of 2.8. Measured barriers are nearer the latter."}, {"for": ["H₂O", "NH₃"], "about": "Plane-wave PAW DFT, with waves that fade out about a cutoff of 510 eV and end at 561, the one k-point (¼, ¼, ¼) and 0.01 eV of Gaussian smearing. A learned potential proposed each route, and r²SCAN and HSE06 each relaxed its ends and its elastic band, unless a member's note says otherwise. The other hybrids are single points on HSE06's path, and the other functionals on r²SCAN's. Each member has its own lowest route, so the partner atoms can differ, as well as what the series changes. A route has a start and an end. Each is this route's own local minimum, with the reactants or the products side by side, and their lowest form can lie well under it. Against 10 measured activation energies of H₂'s reaction with dangling bonds and of the H's loss, with zero-point terms, HSE06 was 0.35 eV off on average (16% of their size). That missed our marks, but beat predicting no change between like cases. The others' mean misses were: HISS 0.36 eV (17%), r²SCAN 0.39 eV (18%). At the Si and Ge of a channel, its barriers counted from H₂ in the gas were on average 0.33 eV too low (21%), and its energies to free an H atom 0.48 eV too high (18%). Some of the measured barriers count from H₂ dissolved in the oxide, which could move that first error by 0.1 eV (6%) either way. Those are all in Si, SiGe, SiC or SiO₂, and no other material's, passivant's or step's energy was checked. On Al₂O₃ on As-terminated In₀.₅Ga₀.₅As(001): Its faces' As was allowed to bond to the film's metal but not to O, which sets a large dipole. Seven As atoms there are threefold. In HSE06 the film's bands, and probably its defects' levels with them, lie 1.7 eV lower against the channel than on a cation-terminated (001) face, and the barrier for electrons is 1.1 eV in place of 2.8. Measured barriers are nearer the latter."}], "members": [{"member": "HCl", "note": "In HSE06 and r²SCAN the program warned that an end may lie above its minimum, which would make the barrier from it too low. In HSE06 the path from the start has to climb at least 1.30 eV out of a well past the top, which is more than its barrier. So no rate is given that way. In HSE06 the path passes a well of at least 1.30 eV, so it is more than one step, and only one of its tops was climbed. In HSE06 the path dips at least 1.30 eV under its end on that side of the top, so the barrier from that dip is higher. In r²SCAN the path from the start has to climb at least 1.15 eV out of a well past the top, which is more than its barrier. So no rate is given that way. In r²SCAN the path passes a well of at least 1.15 eV, so it is more than one step, and only one of its tops was climbed. In r²SCAN the path dips at least 1.15 eV under its end on that side of the top, so the barrier from that dip is higher.", "HSE06": 0.74, "HISS": 0.73, "r²SCAN": 0.78, "r²SCAN+rVV10": 0.78, "RPBE": 0.94}, {"member": "HF", "note": "In HSE06 and r²SCAN the program warned that an end may lie above its minimum, which would make the barrier from it too low. In HSE06 the path from the end has to climb at least 0.84 eV out of a well past the top, which is more than its barrier. So no rate is given that way. In HSE06 the path passes a well of at least 0.84 eV, so it is more than one step, and only one of its tops was climbed. In HSE06 the path dips at least 0.32 eV under its start on that side of the top, so the barrier from that dip is higher. In r²SCAN the path from the end has to climb at least 0.76 eV out of a well past the top, which is more than its barrier. So no rate is given that way. In r²SCAN the path passes a well of at least 0.76 eV, so it is more than one step, and only one of its tops was climbed. In r²SCAN the path dips at least 0.27 eV under its start on that side of the top, so the barrier from that dip is higher.", "HSE06": 0.12, "HISS": 0.08, "r²SCAN": 0.09, "r²SCAN+rVV10": 0.09, "RPBE": 0.16}, {"member": "H₂O", "note": "In HSE06 and r²SCAN the program warned that an end may lie above its minimum, which would make the barrier from it too low. In HSE06 the path from the end has to climb at least 0.83 eV out of a well past the top, which is more than its barrier. So no rate is given that way. In HSE06 the path passes a well of at least 0.83 eV, so it is more than one step, and only one of its tops was climbed. In HSE06 the path dips at least 0.83 eV under its start on that side of the top, so the barrier from that dip is higher. In r²SCAN the end lies under 0.03 eV below the top, and so is hardly a minimum. In r²SCAN the path from the end has to climb at least 0.90 eV out of a well past the top, which is more than its barrier. So no rate is given that way. In r²SCAN the path passes a well of at least 0.90 eV, so it is more than one step, and only one of its tops was climbed. In r²SCAN the path dips at least 0.90 eV under its start on that side of the top, so the barrier from that dip is higher.", "HSE06": 0.03, "HISS": 0.03, "r²SCAN": 0.02, "r²SCAN+rVV10": 0.02, "RPBE": 0.01}, {"member": "NH₃", "note": "In HSE06 the program warned that an end may lie above its minimum, which would make the barrier from it too low. In HSE06 the path passes a well of at least 0.87 eV, so it is more than one step, and only one of its tops was climbed. In HSE06 the path dips at least 0.87 eV under its end on that side of the top, so the barrier from that dip is higher.", "HSE06": 0.83, "HISS": 0.76, "r²SCAN": 0.92, "r²SCAN+rVV10": 0.92, "RPBE": 1.04}], "agreement": {"margin": 0.05, "all methods": {"on_each_member's_sign": {"agree": 3, "disagree": 0, "too_close_to_tell": 1}, "on_each_pair's_order": {"agree": 4, "disagree": 0, "too_close_to_tell": 2}}, "HISS against HSE06": {"on_each_member's_sign": {"agree": 3, "disagree": 0, "too_close_to_tell": 1}, "on_each_pair's_order": {"agree": 4, "disagree": 0, "too_close_to_tell": 2}, "mean_difference": -0.03, "mean_absolute_difference_as_percent_of_the_mean_size": 7.0, "mean_absolute_difference_in_changes_between_members_as_percent_of_their_mean_size": 7.9}, "r²SCAN against HSE06": {"on_each_member's_sign": {"agree": 3, "disagree": 0, "too_close_to_tell": 1}, "on_each_pair's_order": {"agree": 6, "disagree": 0}, "mean_difference": 0.0225, "mean_absolute_difference_as_percent_of_the_mean_size": 9.9, "mean_absolute_difference_in_changes_between_members_as_percent_of_their_mean_size": 13.6}, "r²SCAN+rVV10 against HSE06": {"on_each_member's_sign": {"agree": 3, "disagree": 0, "too_close_to_tell": 1}, "on_each_pair's_order": {"agree": 6, "disagree": 0}, "mean_difference": 0.0225, "mean_absolute_difference_as_percent_of_the_mean_size": 9.9, "mean_absolute_difference_in_changes_between_members_as_percent_of_their_mean_size": 13.6}, "RPBE against HSE06": {"on_each_member's_sign": {"agree": 3, "disagree": 0, "too_close_to_tell": 1}, "on_each_pair's_order": {"agree": 6, "disagree": 0}, "mean_difference": 0.108, "mean_absolute_difference_as_percent_of_the_mean_size": 27.3, "mean_absolute_difference_in_changes_between_members_as_percent_of_their_mean_size": 28.1}}}, {"quantity": "the reaction energy, in eV", "methods_and_checks": [{"for": ["HCl", "HF"], "about": "Plane-wave PAW DFT, with waves that fade out about a cutoff of 510 eV and end at 561, the one k-point (¼, ¼, ¼) and 0.01 eV of Gaussian smearing. A learned potential proposed each route, and r²SCAN and HSE06 each relaxed its ends and its elastic band, unless a member's note says otherwise. The other hybrids are single points on HSE06's path, and the other functionals on r²SCAN's. Each member has its own lowest route, so the partner atoms can differ, as well as what the series changes. A route has a start and an end. Each is this route's own local minimum, with the reactants or the products side by side, and their lowest form can lie well under it. A site alone was relaxed once from the clean stack's structure, with no search for lower forms. Against 10 measured activation energies of H₂'s reaction with dangling bonds and of the H's loss, with zero-point terms, HSE06 was 0.35 eV off on average (16% of their size). That missed our marks, but beat predicting no change between like cases. The others' mean misses were: HISS 0.36 eV (17%), r²SCAN 0.39 eV (18%). At the Si and Ge of a channel, its barriers counted from H₂ in the gas were on average 0.33 eV too low (21%), and its energies to free an H atom 0.48 eV too high (18%). Some of the measured barriers count from H₂ dissolved in the oxide, which could move that first error by 0.1 eV (6%) either way. Those are all in Si, SiGe, SiC or SiO₂, and no other material's, passivant's or step's energy was checked. On Al₂O₃ on As-terminated In₀.₅Ga₀.₅As(001): Its faces' As was allowed to bond to the film's metal but not to O, which sets a large dipole. Seven As atoms there are threefold. In HSE06 the film's bands, and probably its defects' levels with them, lie 1.7 eV lower against the channel than on a cation-terminated (001) face, and the barrier for electrons is 1.1 eV in place of 2.8. Measured barriers are nearer the latter."}, {"for": ["H₂", "H₂O", "NH₃"], "about": "Plane-wave PAW DFT, with waves that fade out about a cutoff of 510 eV and end at 561, the one k-point (¼, ¼, ¼) and 0.01 eV of Gaussian smearing. A learned potential proposed each route, and r²SCAN and HSE06 each relaxed its ends and its elastic band, unless a member's note says otherwise. The other hybrids are single points on HSE06's path, and the other functionals on r²SCAN's. Each member has its own lowest route, so the partner atoms can differ, as well as what the series changes. A route has a start and an end. Each is this route's own local minimum, with the reactants or the products side by side, and their lowest form can lie well under it. Against 10 measured activation energies of H₂'s reaction with dangling bonds and of the H's loss, with zero-point terms, HSE06 was 0.35 eV off on average (16% of their size). That missed our marks, but beat predicting no change between like cases. The others' mean misses were: HISS 0.36 eV (17%), r²SCAN 0.39 eV (18%). At the Si and Ge of a channel, its barriers counted from H₂ in the gas were on average 0.33 eV too low (21%), and its energies to free an H atom 0.48 eV too high (18%). Some of the measured barriers count from H₂ dissolved in the oxide, which could move that first error by 0.1 eV (6%) either way. Those are all in Si, SiGe, SiC or SiO₂, and no other material's, passivant's or step's energy was checked. On Al₂O₃ on As-terminated In₀.₅Ga₀.₅As(001): Its faces' As was allowed to bond to the film's metal but not to O, which sets a large dipole. Seven As atoms there are threefold. In HSE06 the film's bands, and probably its defects' levels with them, lie 1.7 eV lower against the channel than on a cation-terminated (001) face, and the barrier for electrons is 1.1 eV in place of 2.8. Measured barriers are nearer the latter."}], "members": [{"member": "HCl", "note": "In HSE06 and r²SCAN the program warned that an end may lie above its minimum, which would make the barrier from it too low. In HSE06 the path from the start has to climb at least 1.30 eV out of a well past the top, which is more than its barrier. So no rate is given that way. In HSE06 the path passes a well of at least 1.30 eV, so it is more than one step, and only one of its tops was climbed. In HSE06 the path dips at least 1.30 eV under its end on that side of the top, so the barrier from that dip is higher. In r²SCAN the path from the start has to climb at least 1.15 eV out of a well past the top, which is more than its barrier. So no rate is given that way. In r²SCAN the path passes a well of at least 1.15 eV, so it is more than one step, and only one of its tops was climbed. In r²SCAN the path dips at least 1.15 eV under its end on that side of the top, so the barrier from that dip is higher.", "HSE06": -0.61, "HISS": -0.63, "r²SCAN": -0.68, "r²SCAN+rVV10": -0.68, "RPBE": -0.75}, {"member": "HF", "note": "In HSE06 and r²SCAN the program warned that an end may lie above its minimum, which would make the barrier from it too low. In HSE06 the path from the end has to climb at least 0.84 eV out of a well past the top, which is more than its barrier. So no rate is given that way. In HSE06 the path passes a well of at least 0.84 eV, so it is more than one step, and only one of its tops was climbed. In HSE06 the path dips at least 0.32 eV under its start on that side of the top, so the barrier from that dip is higher. In r²SCAN the path from the end has to climb at least 0.76 eV out of a well past the top, which is more than its barrier. So no rate is given that way. In r²SCAN the path passes a well of at least 0.76 eV, so it is more than one step, and only one of its tops was climbed. In r²SCAN the path dips at least 0.27 eV under its start on that side of the top, so the barrier from that dip is higher.", "HSE06": 0.94, "HISS": 0.97, "r²SCAN": 0.89, "r²SCAN+rVV10": 0.88, "RPBE": 0.71}, {"member": "H₂", "note": "In HSE06 and r²SCAN the program warned that an end may lie above its minimum, which would make the barrier from it too low. In HSE06 the path passes a well of at least 1.06 eV, so it is more than one step, and only one of its tops was climbed. In HSE06 the path dips at least 0.22 eV under its end on that side of the top, so the barrier from that dip is higher. In r²SCAN the path passes a well of at least 0.68 eV, so it is more than one step, and only one of its tops was climbed.", "HSE06": 0.0, "HISS": 0.0, "r²SCAN": 0.0, "r²SCAN+rVV10": 0.0, "RPBE": 0.0}, {"member": "H₂O", "note": "In HSE06 and r²SCAN the program warned that an end may lie above its minimum, which would make the barrier from it too low. In HSE06 the path from the end has to climb at least 0.83 eV out of a well past the top, which is more than its barrier. So no rate is given that way. In HSE06 the path passes a well of at least 0.83 eV, so it is more than one step, and only one of its tops was climbed. In HSE06 the path dips at least 0.83 eV under its start on that side of the top, so the barrier from that dip is higher. In r²SCAN the end lies under 0.03 eV below the top, and so is hardly a minimum. In r²SCAN the path from the end has to climb at least 0.90 eV out of a well past the top, which is more than its barrier. So no rate is given that way. In r²SCAN the path passes a well of at least 0.90 eV, so it is more than one step, and only one of its tops was climbed. In r²SCAN the path dips at least 0.90 eV under its start on that side of the top, so the barrier from that dip is higher.", "HSE06": 1.16, "HISS": 1.25, "r²SCAN": 1.1, "r²SCAN+rVV10": 1.1, "RPBE": 0.83}, {"member": "NH₃", "note": "In HSE06 the program warned that an end may lie above its minimum, which would make the barrier from it too low. In HSE06 the path passes a well of at least 0.87 eV, so it is more than one step, and only one of its tops was climbed. In HSE06 the path dips at least 0.87 eV under its end on that side of the top, so the barrier from that dip is higher.", "HSE06": 1.41, "HISS": 1.62, "r²SCAN": 1.38, "r²SCAN+rVV10": 1.37, "RPBE": 1.02}], "agreement": {"margin": 0.05, "all methods": {"on_each_member's_sign": {"agree": 4, "disagree": 0, "too_close_to_tell": 1}, "on_each_pair's_order": {"agree": 10, "disagree": 0}}, "HISS against HSE06": {"on_each_member's_sign": {"agree": 4, "disagree": 0, "too_close_to_tell": 1}, "on_each_pair's_order": {"agree": 10, "disagree": 0}, "mean_difference": 0.062, "mean_absolute_difference_as_percent_of_the_mean_size": 8.5, "mean_absolute_difference_in_changes_between_members_as_percent_of_their_mean_size": 10.6}, "r²SCAN against HSE06": {"on_each_member's_sign": {"agree": 4, "disagree": 0, "too_close_to_tell": 1}, "on_each_pair's_order": {"agree": 10, "disagree": 0}, "mean_difference": -0.042, "mean_absolute_difference_as_percent_of_the_mean_size": 5.1, "mean_absolute_difference_in_changes_between_members_as_percent_of_their_mean_size": 3.3}, "r²SCAN+rVV10 against HSE06": {"on_each_member's_sign": {"agree": 4, "disagree": 0, "too_close_to_tell": 1}, "on_each_pair's_order": {"agree": 10, "disagree": 0}, "mean_difference": -0.046, "mean_absolute_difference_as_percent_of_the_mean_size": 5.6, "mean_absolute_difference_in_changes_between_members_as_percent_of_their_mean_size": 3.1}, "RPBE against HSE06": {"on_each_member's_sign": {"agree": 4, "disagree": 0, "too_close_to_tell": 1}, "on_each_pair's_order": {"agree": 10, "disagree": 0}, "mean_difference": -0.218, "mean_absolute_difference_as_percent_of_the_mean_size": 26.5, "mean_absolute_difference_in_changes_between_members_as_percent_of_their_mean_size": 18.7}}}, {"quantity": "the top's height over the separated reactants, with the site neutral, any molecule in the gas and any carrier at the band edge of In₀.₅Ga₀.₅As, in eV", "methods_and_checks": [{"for": ["HCl", "HF"], "about": "Plane-wave PAW DFT, with waves that fade out about a cutoff of 510 eV and end at 561, the one k-point (¼, ¼, ¼) and 0.01 eV of Gaussian smearing. A learned potential proposed each route, and r²SCAN and HSE06 each relaxed its ends and its elastic band, unless a member's note says otherwise. The other hybrids are single points on HSE06's path, and the other functionals on r²SCAN's. Each member has its own lowest route, so the partner atoms can differ, as well as what the series changes. A route has a start and an end. Each is this route's own local minimum, with the reactants or the products side by side, and their lowest form can lie well under it. A site alone was relaxed once from the clean stack's structure, with no search for lower forms. Against 10 measured activation energies of H₂'s reaction with dangling bonds and of the H's loss, with zero-point terms, HSE06 was 0.35 eV off on average (16% of their size). That missed our marks, but beat predicting no change between like cases. The others' mean misses were: HISS 0.36 eV (17%), r²SCAN 0.39 eV (18%). At the Si and Ge of a channel, its barriers counted from H₂ in the gas were on average 0.33 eV too low (21%), and its energies to free an H atom 0.48 eV too high (18%). Some of the measured barriers count from H₂ dissolved in the oxide, which could move that first error by 0.1 eV (6%) either way. Those are all in Si, SiGe, SiC or SiO₂, and no other material's, passivant's or step's energy was checked. On Al₂O₃ on As-terminated In₀.₅Ga₀.₅As(001): Its faces' As was allowed to bond to the film's metal but not to O, which sets a large dipole. Seven As atoms there are threefold. In HSE06 the film's bands, and probably its defects' levels with them, lie 1.7 eV lower against the channel than on a cation-terminated (001) face, and the barrier for electrons is 1.1 eV in place of 2.8. Measured barriers are nearer the latter."}, {"for": ["H₂O", "NH₃"], "about": "Plane-wave PAW DFT, with waves that fade out about a cutoff of 510 eV and end at 561, the one k-point (¼, ¼, ¼) and 0.01 eV of Gaussian smearing. A learned potential proposed each route, and r²SCAN and HSE06 each relaxed its ends and its elastic band, unless a member's note says otherwise. The other hybrids are single points on HSE06's path, and the other functionals on r²SCAN's. Each member has its own lowest route, so the partner atoms can differ, as well as what the series changes. A route has a start and an end. Each is this route's own local minimum, with the reactants or the products side by side, and their lowest form can lie well under it. Against 10 measured activation energies of H₂'s reaction with dangling bonds and of the H's loss, with zero-point terms, HSE06 was 0.35 eV off on average (16% of their size). That missed our marks, but beat predicting no change between like cases. The others' mean misses were: HISS 0.36 eV (17%), r²SCAN 0.39 eV (18%). At the Si and Ge of a channel, its barriers counted from H₂ in the gas were on average 0.33 eV too low (21%), and its energies to free an H atom 0.48 eV too high (18%). Some of the measured barriers count from H₂ dissolved in the oxide, which could move that first error by 0.1 eV (6%) either way. Those are all in Si, SiGe, SiC or SiO₂, and no other material's, passivant's or step's energy was checked. On Al₂O₃ on As-terminated In₀.₅Ga₀.₅As(001): Its faces' As was allowed to bond to the film's metal but not to O, which sets a large dipole. Seven As atoms there are threefold. In HSE06 the film's bands, and probably its defects' levels with them, lie 1.7 eV lower against the channel than on a cation-terminated (001) face, and the barrier for electrons is 1.1 eV in place of 2.8. Measured barriers are nearer the latter."}], "members": [{"member": "HCl", "note": "In HSE06 and r²SCAN the program warned that an end may lie above its minimum, which would make the barrier from it too low. In HSE06 the path from the start has to climb at least 1.30 eV out of a well past the top, which is more than its barrier. So no rate is given that way. In HSE06 the path passes a well of at least 1.30 eV, so it is more than one step, and only one of its tops was climbed. In HSE06 the path dips at least 1.30 eV under its end on that side of the top, so the barrier from that dip is higher. In r²SCAN the path from the start has to climb at least 1.15 eV out of a well past the top, which is more than its barrier. So no rate is given that way. In r²SCAN the path passes a well of at least 1.15 eV, so it is more than one step, and only one of its tops was climbed. In r²SCAN the path dips at least 1.15 eV under its end on that side of the top, so the barrier from that dip is higher.", "HSE06": 1.7, "HISS": 1.63, "r²SCAN": 1.46, "r²SCAN+rVV10": 1.14, "RPBE": 2.4}, {"member": "HF", "note": "In HSE06 and r²SCAN the program warned that an end may lie above its minimum, which would make the barrier from it too low. In HSE06 the path from the end has to climb at least 0.84 eV out of a well past the top, which is more than its barrier. So no rate is given that way. In HSE06 the path passes a well of at least 0.84 eV, so it is more than one step, and only one of its tops was climbed. In HSE06 the path dips at least 0.32 eV under its start on that side of the top, so the barrier from that dip is higher. In r²SCAN the path from the end has to climb at least 0.76 eV out of a well past the top, which is more than its barrier. So no rate is given that way. In r²SCAN the path passes a well of at least 0.76 eV, so it is more than one step, and only one of its tops was climbed. In r²SCAN the path dips at least 0.27 eV under its start on that side of the top, so the barrier from that dip is higher.", "HSE06": 1.17, "HISS": 1.12, "r²SCAN": 0.86, "r²SCAN+rVV10": 0.69, "RPBE": 1.4}, {"member": "H₂O", "note": "In HSE06 and r²SCAN the program warned that an end may lie above its minimum, which would make the barrier from it too low. In HSE06 the path from the end has to climb at least 0.83 eV out of a well past the top, which is more than its barrier. So no rate is given that way. In HSE06 the path passes a well of at least 0.83 eV, so it is more than one step, and only one of its tops was climbed. In HSE06 the path dips at least 0.83 eV under its start on that side of the top, so the barrier from that dip is higher. In r²SCAN the end lies under 0.03 eV below the top, and so is hardly a minimum. In r²SCAN the path from the end has to climb at least 0.90 eV out of a well past the top, which is more than its barrier. So no rate is given that way. In r²SCAN the path passes a well of at least 0.90 eV, so it is more than one step, and only one of its tops was climbed. In r²SCAN the path dips at least 0.90 eV under its start on that side of the top, so the barrier from that dip is higher.", "HSE06": 1.24, "HISS": 1.23, "r²SCAN": 0.94, "r²SCAN+rVV10": 0.72, "RPBE": 1.53}, {"member": "NH₃", "note": "In HSE06 the program warned that an end may lie above its minimum, which would make the barrier from it too low. In HSE06 the path passes a well of at least 0.87 eV, so it is more than one step, and only one of its tops was climbed. In HSE06 the path dips at least 0.87 eV under its end on that side of the top, so the barrier from that dip is higher.", "HSE06": 2.56, "HISS": 2.56, "r²SCAN": 2.4, "r²SCAN+rVV10": 2.14, "RPBE": 3.15}], "agreement": {"margin": 0.05, "all methods": {"on_each_member's_sign": {"agree": 4, "disagree": 0}, "on_each_pair's_order": {"agree": 5, "disagree": 0, "too_close_to_tell": 1}}, "HISS against HSE06": {"on_each_member's_sign": {"agree": 4, "disagree": 0}, "on_each_pair's_order": {"agree": 6, "disagree": 0}, "mean_difference": -0.0325, "mean_absolute_difference_as_percent_of_the_mean_size": 1.9, "mean_absolute_difference_in_changes_between_members_as_percent_of_their_mean_size": 5.4}, "r²SCAN against HSE06": {"on_each_member's_sign": {"agree": 4, "disagree": 0}, "on_each_pair's_order": {"agree": 6, "disagree": 0}, "mean_difference": -0.253, "mean_absolute_difference_as_percent_of_the_mean_size": 15.1, "mean_absolute_difference_in_changes_between_members_as_percent_of_their_mean_size": 11.0}, "r²SCAN+rVV10 against HSE06": {"on_each_member's_sign": {"agree": 4, "disagree": 0}, "on_each_pair's_order": {"agree": 5, "disagree": 0, "too_close_to_tell": 1}, "mean_difference": -0.495, "mean_absolute_difference_as_percent_of_the_mean_size": 29.7, "mean_absolute_difference_in_changes_between_members_as_percent_of_their_mean_size": 9.9}, "RPBE against HSE06": {"on_each_member's_sign": {"agree": 4, "disagree": 0}, "on_each_pair's_order": {"agree": 6, "disagree": 0}, "mean_difference": 0.452, "mean_absolute_difference_as_percent_of_the_mean_size": 27.1, "mean_absolute_difference_in_changes_between_members_as_percent_of_their_mean_size": 36.9}}}, {"quantity": "the reaction energy between the separated reactants and products, in eV", "methods_and_checks": ["Plane-wave PAW DFT, with waves that fade out about a cutoff of 510 eV and end at 561, the one k-point (¼, ¼, ¼) and 0.01 eV of Gaussian smearing. A learned potential proposed each route, and r²SCAN and HSE06 each relaxed its ends and its elastic band, unless a member's note says otherwise. The other hybrids are single points on HSE06's path, and the other functionals on r²SCAN's. Each member has its own lowest route, so the partner atoms can differ, as well as what the series changes. A route has a start and an end. Each is this route's own local minimum, with the reactants or the products side by side, and their lowest form can lie well under it. A site alone was relaxed once from the clean stack's structure, with no search for lower forms. Against 10 measured activation energies of H₂'s reaction with dangling bonds and of the H's loss, with zero-point terms, HSE06 was 0.35 eV off on average (16% of their size). That missed our marks, but beat predicting no change between like cases. The others' mean misses were: HISS 0.36 eV (17%), r²SCAN 0.39 eV (18%). At the Si and Ge of a channel, its barriers counted from H₂ in the gas were on average 0.33 eV too low (21%), and its energies to free an H atom 0.48 eV too high (18%). Some of the measured barriers count from H₂ dissolved in the oxide, which could move that first error by 0.1 eV (6%) either way. Those are all in Si, SiGe, SiC or SiO₂, and no other material's, passivant's or step's energy was checked. On Al₂O₃ on As-terminated In₀.₅Ga₀.₅As(001): Its faces' As was allowed to bond to the film's metal but not to O, which sets a large dipole. Seven As atoms there are threefold. In HSE06 the film's bands, and probably its defects' levels with them, lie 1.7 eV lower against the channel than on a cation-terminated (001) face, and the barrier for electrons is 1.1 eV in place of 2.8. Measured barriers are nearer the latter."], "members": [{"member": "HCl", "note": "In HSE06 and r²SCAN the program warned that an end may lie above its minimum, which would make the barrier from it too low. In HSE06 the path from the start has to climb at least 1.30 eV out of a well past the top, which is more than its barrier. So no rate is given that way. In HSE06 the path passes a well of at least 1.30 eV, so it is more than one step, and only one of its tops was climbed. In HSE06 the path dips at least 1.30 eV under its end on that side of the top, so the barrier from that dip is higher. In r²SCAN the path from the start has to climb at least 1.15 eV out of a well past the top, which is more than its barrier. So no rate is given that way. In r²SCAN the path passes a well of at least 1.15 eV, so it is more than one step, and only one of its tops was climbed. In r²SCAN the path dips at least 1.15 eV under its end on that side of the top, so the barrier from that dip is higher.", "HSE06": 0.43, "HISS": 0.43, "r²SCAN": 0.21, "r²SCAN+rVV10": -0.01, "RPBE": 0.62}, {"member": "HF", "note": "In HSE06 and r²SCAN the program warned that an end may lie above its minimum, which would make the barrier from it too low. In HSE06 the path from the end has to climb at least 0.84 eV out of a well past the top, which is more than its barrier. So no rate is given that way. In HSE06 the path passes a well of at least 0.84 eV, so it is more than one step, and only one of its tops was climbed. In HSE06 the path dips at least 0.32 eV under its start on that side of the top, so the barrier from that dip is higher. In r²SCAN the path from the end has to climb at least 0.76 eV out of a well past the top, which is more than its barrier. So no rate is given that way. In r²SCAN the path passes a well of at least 0.76 eV, so it is more than one step, and only one of its tops was climbed. In r²SCAN the path dips at least 0.27 eV under its start on that side of the top, so the barrier from that dip is higher.", "HSE06": 0.52, "HISS": 0.54, "r²SCAN": 0.3, "r²SCAN+rVV10": 0.24, "RPBE": 0.39}], "agreement": {"margin": 0.05, "all methods": {"on_each_member's_sign": {"agree": 1, "disagree": 0, "too_close_to_tell": 1}, "on_each_pair's_order": {"agree": 0, "disagree": 1}}, "HISS against HSE06": {"on_each_member's_sign": {"agree": 2, "disagree": 0}, "on_each_pair's_order": {"agree": 1, "disagree": 0}, "mean_difference": 0.01, "mean_absolute_difference_as_percent_of_the_mean_size": 2.1, "mean_absolute_difference_in_changes_between_members_as_percent_of_their_mean_size": 22.2}, "r²SCAN against HSE06": {"on_each_member's_sign": {"agree": 2, "disagree": 0}, "on_each_pair's_order": {"agree": 1, "disagree": 0}, "mean_difference": -0.22, "mean_absolute_difference_as_percent_of_the_mean_size": 46.3, "mean_absolute_difference_in_changes_between_members_as_percent_of_their_mean_size": 0.0}, "r²SCAN+rVV10 against HSE06": {"on_each_member's_sign": {"agree": 1, "disagree": 0, "too_close_to_tell": 1}, "on_each_pair's_order": {"agree": 1, "disagree": 0}, "mean_difference": -0.36, "mean_absolute_difference_as_percent_of_the_mean_size": 75.8, "mean_absolute_difference_in_changes_between_members_as_percent_of_their_mean_size": 177.8}, "RPBE against HSE06": {"on_each_member's_sign": {"agree": 2, "disagree": 0}, "on_each_pair's_order": {"agree": 0, "disagree": 1}, "mean_difference": 0.03, "mean_absolute_difference_as_percent_of_the_mean_size": 33.7, "mean_absolute_difference_in_changes_between_members_as_percent_of_their_mean_size": 355.6}}}]}